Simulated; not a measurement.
{"material": "amorphous SiO₂/largely crystalline HfO₂ with an oxide layer of 50% B and 50% Y", "family": "dipole layers between amorphous silica and largely crystalline hafnia", "design": {"dopant": "B", "codopant": "Y", "share": 50}, "added_cations_1e14_per_cm2": {"B": 3.63, "Y": 3.63}, "method": "Learned potentials made this structure. NEP89 quenched the two films, and PET-MAD relaxed them, and then, with every mass set to 25 u, melted the middle of the stack at 5000 K, held it at 3200 K for 4.5 ps, cooled it to 1400 K in 9 ps and then to 100 K, and relaxed it. r²SCAN at 500 eV (PAW, Γ point, dipole correction) then relaxed it for up to 12 steps, towards 0.12 eV/Å. Atoms tagged 0 stayed where the potentials put them, and those tagged 2 moved as one body. The undoped stacks' and crystalline oxides' values were calculated beforehand in the DFT code, with the same PAW files. A threshold shift is the vacuum step of a blank, which is the same stack with a layer of HfO₂, less this stack's.", "check_against_measurements": "This method missed its check: for six elements, differences between mean shifts were 0.32 V off, where 0.25 was allowed and predicting no change gives 0.44. That supports a large change's direction, and not its size. The other quantities are unchecked. No measured shift was compared for B. Measured with Y alone, in other stacks: −0.14 V for 0.1 nm of its oxide, and −0.22 V for 0.7 nm (Zheng et al., IEEE Transactions on Electron Devices, 2022).", "limits": "There is no silicon channel, gate metal or fixed charge, and the layer was put at the interface by hand. The potentials have no explicit long-range electrostatics. PET-MAD's energies favour large dipoles more than r²SCAN's do, so it probably exaggerates differences between layers. The slab's free faces can set its gap. The melt's height is fixed by an assumed volume for each oxide, which the added thickness mostly repeats.", "note": "This is one small glass. Its step scatters from glass to glass by 0.6 to 1.2 V, depending on the layer, so only the mean of many is a prediction. A state's shares are as the DFT code divides it among the atoms, and another division would give other shares.", "zero_of_the_shifts": "The blank only adds HfO₂ to HfO₂, which should shift nothing, yet its vacuum step lies 0.26 ± 0.05 V from that of the stack with no layer, for an unknown cause. So the zero of these shifts is unsure by about that much, and those from the blank were mostly more negative than the measured ones. This layer's mean shift is negative from the blank and positive from the stack with no layer, so the calculation doesn't show which way it moves a threshold.", "threshold_shift_of_all_cells_V": {"mean": -0.194, "standard_error": 0.08, "cells": 128, "mean_from_the_stack_with_no_layer": 0.071}, "r2SCAN": {"vacuum_step_hafnia_less_silica_eV": -0.527, "slab_gap_eV": 4.459, "highest_filled_state_shares": {"O": 0.95, "Si": 0.0, "Hf": 0.04, "B": 0.0, "Y": 0.0}, "lowest_empty_state_shares": {"O": 0.42, "Si": 0.01, "Hf": 0.57, "B": 0.0, "Y": 0.01}, "threshold_shift_V": -1.032, "largest_force_left_eV_per_angstrom": 0.085, "dopants": {"B": {"effective_coordination_number": 2.96, "oxygen_bond_angstrom": 1.371, "share_of_its_oxygens_on_Si": 0.55, "share_of_its_oxygens_on_Hf": 0.45}, "Y": {"effective_coordination_number": 5.76, "oxygen_bond_angstrom": 2.264, "share_of_its_oxygens_on_Si": 0.43, "share_of_its_oxygens_on_Hf": 0.71}}, "Si_O_Si_bridges": 40, "oxygens_on_one_Si": 16, "O_O_bonds": 0}, "structure_from_the_learned_potentials": {"cell_angstrom": [10.5, 10.5, 29.0], "elements": "O O Si O O O O Si Si O O Si O O O Si O O Si Si Si O O Si O O O Si O O Si Si O O O O O Si Si O O O Si Si O O Si O O Si O O O O O O O O O Si O Si Si O O O O Si Si O O Si O Hf O Hf O Hf Hf O O Hf Hf O O O O Hf O O O O O O O Hf O Hf O Hf O Hf O O Hf O O Hf O O O Hf O Hf O O O O O Hf O O O Hf O O O O Hf Hf O Hf Hf Hf O O O Hf O O O O O Hf B O O Y O Y Y O B O O O Y B B O O O O O", "tags": "01110100010100111001001000001100110001001010111011101010000110101111011111221112112122221122211211111212211122222222111112111212122112122221122211111111111111111111", "positions_angstrom": [[2.293, 9.936, 7.44], [7.744, 1.129, 10.312], [4.143, 7.88, 13.933], [3.307, 4.697, 11.259], [10.026, 10.475, 7.646], [9.698, 6.826, 12.321], [7.614, 9.796, 6.337], [3.198, 8.731, 6.846], [0.568, 2.601, 8.914], [3.735, 1.786, 12.776], [9.346, 1.275, 5.549], [3.797, 1.121, 11.287], [1.461, 1.271, 8.921], [9.196, 4.045, 5.68], [5.21, 0.397, 10.868], [6.856, 5.612, 9.913], [7.272, 7.46, 12.978], [6.15, 9.936, 8.492], [1.002, 10.329, 8.34], [8.175, 5.566, 16.542], [3.392, 6.002, 7.722], [3.493, 7.612, 7.999], [6.878, 4.988, 15.863], [0.441, 7.893, 6.046], [5.853, 1.203, 6.531], [0.282, 7.858, 7.687], [1.754, 5.787, 7.789], [6.083, 5.442, 6.988], [7.853, 6.778, 10.449], [2.654, 10.472, 11.243], [0.398, 6.431, 8.498], [9.341, 2.633, 6.469], [7.545, 4.099, 9.927], [3.628, 2.371, 10.227], [2.081, 8.043, 5.774], [0.166, 2.857, 7.371], [4.703, 9.292, 6.364], [3.124, 3.866, 9.857], [6.062, 10.117, 6.876], [10.09, 9.16, 5.465], [4.525, 4.697, 13.458], [6.029, 2.026, 8.991], [4.47, 5.56, 12.086], [9.2, 10.286, 6.24], [0.889, 9.386, 9.653], [1.551, 3.738, 9.524], [1.326, 9.552, 11.199], [9.614, 5.577, 7.902], [8.314, 2.89, 12.122], [8.28, 2.708, 10.503], [9.772, 2.638, 9.877], [6.267, 6.156, 8.431], [3.956, 7.028, 12.544], [4.55, 5.86, 6.521], [0.145, 10.35, 12.006], [10.116, 6.56, 5.534], [7.469, 5.895, 6.215], [5.995, 3.833, 6.992], [8.076, 2.392, 7.449], [6.304, 0.607, 9.694], [4.308, 9.411, 13.638], [9.087, 5.544, 6.325], [8.623, 1.968, 13.431], [3.85, 4.76, 8.692], [1.479, 8.067, 11.845], [1.299, 5.441, 12.674], [5.681, 5.582, 11.037], [0.7, 6.613, 11.749], [6.465, 2.39, 7.474], [7.651, 2.168, 14.69], [0.525, 6.395, 10.098], [8.367, 7.539, 11.791], [4.547, 9.478, 17.747], [8.158, 0.53, 19.286], [4.712, 0.547, 21.526], [8.204, 1.809, 23.105], [2.538, 4.575, 15.358], [1.36, 5.943, 19.381], [3.123, 2.916, 17.274], [6.45, 2.96, 23.534], [6.456, 5.115, 19.735], [2.839, 8.424, 17.171], [9.95, 4.394, 22.003], [1.362, 1.917, 18.066], [4.711, 5.796, 21.52], [9.956, 0.518, 23.479], [1.2, 0.552, 21.522], [4.706, 7.056, 23.102], [8.646, 4.499, 17.735], [6.158, 0.038, 15.959], [9.959, 8.209, 23.532], [8.207, 8.525, 21.719], [4.708, 8.523, 21.714], [6.408, 1.409, 18.548], [9.457, 5.865, 15.614], [4.704, 1.809, 23.105], [2.524, 10.12, 15.791], [4.589, 5.823, 19.174], [5.252, 7.004, 17.524], [6.81, 1.819, 16.522], [4.923, 2.561, 16.144], [1.201, 1.809, 23.104], [1.187, 4.542, 17.88], [1.2, 3.276, 21.712], [1.203, 7.06, 23.099], [2.924, 10.058, 19.941], [1.134, 7.035, 17.031], [10.104, 3.001, 18.226], [6.46, 0.518, 23.477], [4.703, 3.27, 21.71], [2.953, 5.767, 23.464], [9.956, 9.646, 22.005], [8.199, 5.802, 21.522], [2.952, 4.39, 22.0], [8.201, 3.275, 21.714], [1.195, 5.8, 21.519], [4.121, 4.628, 17.665], [3.828, 1.914, 18.729], [6.499, 9.824, 19.962], [6.445, 8.669, 16.974], [2.942, 4.754, 19.945], [2.954, 8.207, 23.53], [7.98, 6.857, 17.625], [4.775, 0.3, 19.347], [9.949, 4.437, 19.874], [6.454, 5.767, 23.478], [10.042, 6.956, 19.41], [6.454, 8.208, 23.535], [0.831, 5.315, 16.056], [6.459, 9.642, 22.008], [8.212, 0.551, 21.523], [1.121, 0.401, 19.404], [8.393, 5.708, 19.413], [6.452, 4.394, 22.004], [8.654, 1.732, 17.513], [9.951, 2.96, 23.532], [2.954, 0.517, 23.472], [8.205, 7.056, 23.106], [2.952, 2.958, 23.53], [1.288, 9.485, 17.939], [9.907, 9.731, 19.76], [1.206, 8.526, 21.708], [9.95, 5.768, 23.474], [2.957, 9.642, 22.005], [0.01, 2.168, 15.224], [2.484, 1.912, 15.406], [10.165, 2.383, 13.904], [4.798, 5.39, 15.695], [7.544, 8.178, 15.31], [2.509, 3.726, 13.339], [9.888, 8.405, 17.843], [3.276, 7.478, 15.289], [6.894, 7.658, 14.26], [0.39, 0.861, 15.593], [0.042, 3.231, 16.066], [2.927, 7.168, 18.939], [4.328, 0.711, 14.721], [9.301, 10.118, 12.139], [1.756, 0.73, 15.656], [8.573, 0.403, 12.979], [7.999, 9.539, 17.848], [5.576, 7.264, 14.562], [8.685, 9.089, 11.459], [9.89, 1.702, 19.712]]}, "structure_after_r2SCAN": {"cell_angstrom": [10.5, 10.5, 29.0], "elements": "O O Si O O O O Si Si O O Si O O O Si O O Si Si Si O O Si O O O Si O O Si Si O O O O O Si Si O O O Si Si O O Si O O Si O O O O O O O O O Si O Si Si O O O O Si Si O O Si O Hf O Hf O Hf Hf O O Hf Hf O O O O Hf O O O O O O O Hf O Hf O Hf O Hf O O Hf O O Hf O O O Hf O Hf O O O O O Hf O O O Hf O O O O Hf Hf O Hf Hf Hf O O O Hf O O O O O Hf B O O Y O Y Y O B O O O Y B B O O O O O", "tags": "01110100010100111001001000001100110001001010111011101010000110101111011111221112112122221122211211111212211122222222111112111212122112122221122211111111111111111111", "positions_angstrom": [[2.293, 9.936, 7.44], [7.81, 1.086, 10.16], [4.146, 8.056, 13.664], [3.275, 4.755, 11.207], [10.026, 10.475, 7.646], [9.703, 6.906, 12.273], [7.614, 9.796, 6.337], [3.198, 8.731, 6.846], [0.568, 2.601, 8.914], [3.793, 1.851, 12.656], [9.346, 1.275, 5.549], [3.819, 1.13, 11.21], [1.461, 1.271, 8.921], [9.196, 4.045, 5.68], [5.232, 0.395, 10.831], [6.922, 5.584, 9.835], [7.18, 7.465, 12.753], [6.15, 9.936, 8.492], [1.002, 10.329, 8.34], [8.179, 5.773, 16.09], [3.392, 6.002, 7.722], [3.493, 7.612, 7.999], [6.899, 5.318, 15.303], [0.441, 7.893, 6.046], [5.853, 1.203, 6.531], [0.282, 7.858, 7.687], [1.754, 5.787, 7.789], [6.083, 5.442, 6.988], [7.933, 6.744, 10.343], [2.637, 10.529, 11.152], [0.398, 6.431, 8.498], [9.341, 2.633, 6.469], [7.598, 4.096, 9.672], [3.647, 2.382, 10.148], [2.081, 8.043, 5.774], [0.166, 2.857, 7.371], [4.703, 9.292, 6.364], [3.116, 3.87, 9.834], [6.062, 10.117, 6.876], [10.09, 9.16, 5.465], [4.598, 4.73, 13.327], [6.029, 2.026, 8.991], [4.539, 5.562, 11.963], [9.2, 10.286, 6.24], [0.888, 9.37, 9.636], [1.543, 3.741, 9.522], [1.339, 9.574, 11.172], [9.614, 5.577, 7.902], [8.109, 2.981, 11.902], [8.246, 2.707, 10.322], [9.793, 2.625, 9.876], [6.267, 6.156, 8.431], [4.13, 7.076, 12.355], [4.55, 5.86, 6.521], [0.137, 10.341, 11.964], [10.116, 6.56, 5.534], [7.469, 5.895, 6.215], [5.995, 3.833, 6.992], [8.076, 2.392, 7.449], [6.327, 0.596, 9.667], [4.171, 9.562, 13.266], [9.087, 5.544, 6.325], [8.589, 2.088, 13.163], [3.85, 4.76, 8.692], [1.538, 8.097, 11.831], [1.296, 5.583, 12.86], [5.752, 5.464, 10.94], [0.722, 6.664, 11.774], [6.465, 2.39, 7.474], [7.704, 2.374, 14.445], [0.568, 6.385, 10.112], [8.376, 7.565, 11.669], [4.492, 9.692, 17.205], [8.147, 0.701, 18.854], [4.675, 0.714, 21.054], [8.167, 1.975, 22.633], [2.682, 4.647, 15.185], [1.31, 6.116, 18.907], [3.078, 3.149, 16.905], [6.413, 3.126, 23.062], [6.438, 5.242, 19.322], [2.754, 8.612, 16.817], [9.913, 4.561, 21.531], [1.331, 2.127, 17.626], [4.674, 5.963, 21.049], [9.92, 0.685, 23.008], [1.163, 0.719, 21.05], [4.669, 7.223, 22.631], [8.561, 4.658, 17.259], [6.2, 0.181, 15.543], [9.922, 8.376, 23.06], [8.17, 8.691, 21.247], [4.672, 8.69, 21.242], [6.373, 1.589, 18.177], [9.498, 6.091, 15.239], [4.668, 1.976, 22.634], [2.362, 10.243, 15.37], [4.579, 6.002, 18.814], [5.27, 7.189, 17.236], [6.764, 1.963, 16.173], [4.878, 2.661, 15.794], [1.164, 1.976, 22.632], [1.144, 4.773, 17.37], [1.164, 3.443, 21.241], [1.166, 7.226, 22.627], [2.885, 10.183, 19.46], [1.118, 7.239, 16.578], [10.074, 3.2, 17.758], [6.423, 0.685, 23.005], [4.667, 3.437, 21.239], [2.916, 5.934, 22.993], [9.92, 9.813, 21.534], [8.162, 5.969, 21.05], [2.915, 4.556, 21.528], [8.164, 3.442, 21.243], [1.158, 5.966, 21.047], [4.246, 4.75, 17.341], [3.771, 2.066, 18.332], [6.451, 9.948, 19.484], [6.432, 8.817, 16.556], [2.878, 4.915, 19.472], [2.917, 8.373, 23.059], [7.937, 7.032, 17.197], [4.729, 0.457, 18.897], [9.918, 4.611, 19.394], [6.418, 5.934, 23.006], [9.997, 7.124, 18.93], [6.417, 8.375, 23.064], [0.898, 5.588, 15.491], [6.422, 9.809, 21.536], [8.175, 0.718, 21.052], [1.079, 0.597, 18.955], [8.354, 5.87, 18.951], [6.416, 4.56, 21.533], [8.617, 1.919, 17.125], [9.914, 3.127, 23.06], [2.917, 0.684, 23.001], [8.168, 7.223, 22.635], [2.916, 3.125, 23.058], [1.206, 9.674, 17.514], [9.87, 9.911, 19.308], [1.169, 8.693, 21.237], [9.913, 5.935, 23.003], [2.92, 9.809, 21.534], [-0.023, 2.375, 14.797], [2.42, 2.05, 15.054], [10.156, 2.528, 13.461], [4.814, 5.628, 15.443], [7.737, 8.39, 14.957], [2.607, 3.701, 13.267], [9.825, 8.569, 17.357], [3.241, 7.566, 14.949], [6.95, 7.871, 14.022], [0.291, 1.067, 15.213], [0.049, 3.468, 15.58], [2.884, 7.346, 18.516], [4.265, 0.74, 14.565], [9.278, 10.16, 12.023], [1.644, 0.89, 15.27], [8.522, 0.508, 12.767], [7.977, 9.727, 17.408], [5.608, 7.73, 14.474], [8.669, 9.119, 11.345], [9.883, 1.893, 19.263]]}, "run_times": ["melt and quench of 2 cells with the learned potential PET-MAD, 64 runs (164 atoms): 2,114 to 5,485 s each on 4 vCPUs (AMD EPYC, Intel Xeon).", "r²SCAN relaxation, 128 runs (164 atoms): 118 to 1,173 s each on 16 vCPUs (AMD EPYC, Intel Xeon).", "HSE06 single point, 4 runs (164 atoms): 602 to 1,145 s each on 16 vCPUs (Intel Xeon)."]}